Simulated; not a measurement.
{"material": "RhGe on c-BN(110)", "family": "contacts to nitride semiconductors", "design": {"semiconductor": "c-BN", "face": "(110)", "contact": "RhGe"}, "name": "RhGe on c-BN(110)", "semiconductor": "c-BN", "semiconductor_face": "(110)", "contact": "RhGe", "contact_structure": "MnP type", "contact_space_group": "Pnma", "spin": "none, so any magnetic order is left out", "terminating_element": null, "segregated_element": null, "method": "Periodic cells of alternating semiconductor and contact, each with two interfaces and its own orientation of the contact, which takes the strain. The learned potential PET-MAD chose each cell's endings and arrangement. Our DFT code then relaxed all but the semiconductor's middle in r²SCAN (PAW, 480 eV). A barrier joins r²SCAN's Fermi level to the bulk's HSE06 band edges through the electrostatic potential in that middle, with spin–orbit coupling in the valence edge. It and the interface energy are means of the cell's two interfaces. The interface energy is against the bulk semiconductor and the strained contact, whose strain energy is the learned potential's, at the chemical potentials given, which are in the middle of any range that is left free, and against the pure element for any added atoms. That with no reservoir has each cell at the potentials that favour it least, of those that the two crystals allow. A relaxation has settled once its forces are under 0.12 eV/Å and the next step promises under 0.03 eV, or once they are under 0.35 eV/Å and two steps have gained under 0.03 eV.", "check_against_measurements": {"summary": "This method failed its comparison with measurements on such contacts. Against published electron barriers of 13 contacts on GaN and AlN, it was 1.16 eV off (root mean square), though studies of n-type and p-type layers differ by more than that among themselves. Within one study, the difference between two contacts was 1.00 eV off, which is worse than the 0.42 eV of predicting none. AlGaN₂, BN, most compounds and interface energies are unchecked. That comparison came before the search was made to favour stoichiometric faces, and a rerun of most of its cases was still worse than predicting none. The calculated gaps of GaN and AlN are 3.15 and 5.61 eV, against a measured 3.43 (Liu et al., MRS Proceedings) and 6.02 (Physical Review B 82, 075208, 2010). So these values are this method's, and aren't known to be a real contact's.", "properties": {}}, "notes": ["with one cell, the barrier is that of the arrangement found, and another search could give a different one", "every interface is clean and at 0 K; the search lets the outer 3 to 4 Å of each crystal mix, which for a reactive metal can take up most or all of the contact, as that may be only 11 Å thick", "the search is short and can miss the lowest arrangement, and the barriers have no image lowering or band bending", "the k-mesh is shifted to leave out the zone's centre, so states at a band's very edge aren't sampled; a negative barrier means that the Fermi level lies in the band, and its size is rough", "VASP supplied the band edges' small steps from the k-mesh to the true extrema, and the spin–orbit shift", "in choosing the cells, any more or less N than a stoichiometric face has was priced at whichever end of the semiconductor's range of chemical potentials favours it least"], "caution": "Some of these results are doubtful; see the notes after them.", "electron_barrier_eV": 2.75, "hole_barrier_eV": 3.03, "hse06_band_gap_eV": 5.78, "interface_energy_J_per_m2": 4.13, "interface_energy_with_no_reservoir_J_per_m2": 4.13, "values_are": "means over the cells", "cells_without_a_result": 0, "barrier_standard_error_eV": 0.27, "barrier_standard_error_is": "from the 0.27 eV by which such a contact's cells usually scatter", "chemical_potentials_against_the_elements_eV": {"B": -1.32, "N": -1.32, "Rh": -0.56, "Ge": -0.56}, "cells": [{"contact_face": "(101)", "contact_strains_percent": [3.4, -5.8], "area_angstrom2": 55.4, "formula": "B96Ge24N96Rh24", "electron_barrier_eV": 2.75, "hole_barrier_eV": 3.03, "interface_energy_J_per_m2": 4.13, "rough_electron_barriers_at_the_semiconductors_upper_and_lower_faces_from_the_field_in_its_middle_eV": [2.82, 2.69], "k_mesh": [4, 4, 1], "largest_force_eV_per_angstrom": 0.155, "relaxation_settled": true, "thickest_mixed_layer_angstrom": 0.0, "contact_atoms": 48, "contact_atoms_over_3.6_angstrom_from_the_semiconductors": 32, "structure_from_the_learned_potential": {"lattice_angstrom": [[5.11, 3.613, 0.0], [-5.11, 7.227, 0.0], [1.646, -0.588, 34.467]], "species": ["Rh", "Rh", "Rh", "Rh", "Ge", "Ge", "Ge", "Ge", "Ge", "Ge", "Ge", "Rh", "Rh", "Ge", "Rh", "Rh", "N", "N", "N", "N", "N", "B", "N", "B", "B", "B", "B", "B", "N", "N", "B", "N", "B", "B", "N", "B", "N", "B", "B", "N", "N", "N", "N", "B", "N", "N", "N", "B", "B", "B", "B", "B", "B", "B", "N", "B", "B", "N", "B", "N", "N", "N", "N", "B", "B", "N", "B", "B", "B", "N", "N", "B", "B", "N", "N", "N", "N", "N", "N", "N", "N", "N", "B", "B", "B", "B", "B", "B", "N", "N", "N", "N", "N", "N", "B", "B", "B", "B", "B", "B", "N", "N", "N", "N", "N", "N", "B", "B", "B", "B", "B", "B", "N", "N", "N", "N", "N", "N", "B", "B", "B", "B", "B", "B", "N", "N", "N", "N", "N", "N", "B", "B", "B", "B", "B", "B", "N", "N", "N", "N", "N", "N", "B", "B", "B", "B", "B", "B", "N", "B", "N", "N", "N", "B", "N", "N", "B", "B", "B", "B", "B", "N", "N", "B", "N", "N", "B", "B", "B", "N", "N", "B", "B", "B", "B", "B", "B", "N", "B", "N", "N", "N", "N", "N", "B", "N", "B", "B", "B", "B", "N", "N", "N", "B", "N", "N", "B", "B", "B", "B", "B", "N", "N", "B", "N", "N", "N", "N", "Ge", "Rh", "Rh", "Rh", "Rh", "Ge", "Ge", "Ge", "Ge", "Ge", "Ge", "Ge", "Rh", "Rh", "Rh", "Rh", "Rh", "Rh", "Rh", "Rh", "Ge", "Ge", "Ge", "Ge", "Ge", "Ge", "Ge", "Ge", "Rh", "Rh", "Rh", "Rh"], "cartesian_positions_angstrom": [[-2.942, 4.789, -14.238], [-0.339, 6.645, -14.224], [0.918, 2.098, -14.237], [3.473, 3.89, -14.207], [-1.48, 2.795, -14.019], [1.04, 4.604, -13.99], [-4.346, 6.891, -13.519], [-1.827, 8.686, -13.474], [-1.879, 6.028, -12.353], [0.639, 7.912, -12.258], [2.909, 4.662, -11.892], [-2.171, 3.524, -11.719], [0.527, 5.388, -11.645], [0.303, 2.905, -11.635], [-0.712, 9.941, -11.68], [-3.323, 8.08, -11.632], [2.586, 6.296, -9.562], [-0.014, 6.25, -9.567], [-2.578, 6.273, -9.566], [-0.013, 9.857, -9.558], [0.014, 2.621, -9.533], [1.274, 5.512, -9.501], [2.556, 2.615, -9.516], [1.3, 1.852, -9.448], [-1.29, 5.582, -9.372], [-1.289, 9.162, -9.355], [-1.273, 1.954, -9.336], [-3.832, 5.582, -9.346], [1.286, 4.484, -8.338], [1.278, 8.104, -8.328], [0.005, 7.218, -8.33], [-1.274, 4.5, -8.322], [0.013, 3.612, -8.314], [-2.547, 3.621, -8.306], [3.821, 4.486, -8.315], [2.544, 3.593, -8.314], [-1.276, 8.082, -8.318], [-0.01, -0.0, -8.297], [-2.557, 7.204, -8.29], [-3.833, 8.071, -8.293], [0.006, 6.313, -7.031], [0.004, 2.707, -7.018], [2.56, 6.324, -7.017], [1.287, 5.414, -7.018], [-0.006, 9.924, -7.015], [2.55, 2.703, -7.011], [-2.556, 6.311, -7.001], [1.276, 1.797, -6.99], [-1.273, 5.417, -6.988], [-1.274, 1.813, -6.98], [-1.285, 9.022, -6.985], [-3.834, 5.417, -6.982], [0.006, 3.619, -5.735], [0.006, 7.226, -5.74], [1.278, 4.523, -5.754], [-2.553, 3.621, -5.729], [-0.002, 0.007, -5.731], [-1.273, 4.516, -5.742], [2.551, 3.62, -5.733], [1.276, 8.128, -5.747], [3.83, 4.516, -5.747], [-1.274, 8.122, -5.741], [1.275, 0.901, -5.736], [-2.556, 7.231, -5.723], [1.277, 5.423, -4.465], [-0.0, 2.708, -4.472], [-1.278, 5.424, -4.46], [-3.832, 5.42, -4.461], [1.28, 1.812, -4.458], [-0.002, 6.32, -4.474], [-0.001, 9.932, -4.473], [-1.277, 9.033, -4.461], [-1.273, 1.805, -4.464], [2.559, 6.315, -4.471], [-2.559, 6.319, -4.468], [2.558, 2.708, -4.472], [1.278, 8.13, -3.194], [1.278, 0.903, -3.194], [3.832, 4.517, -3.194], [-1.278, 4.517, -3.194], [-1.278, 8.13, -3.194], [1.278, 4.517, -3.194], [-2.555, 7.227, -3.194], [2.555, 3.613, -3.194], [0.0, 3.613, -3.194], [0.0, 7.227, -3.194], [-5.11, 7.227, -3.194], [-2.555, 3.613, -3.194], [-2.555, 6.323, -1.916], [2.555, 2.71, -1.916], [0.0, 2.71, -1.916], [0.0, 6.323, -1.916], [0.0, 9.936, -1.916], [2.555, 6.323, -1.916], [-1.278, 9.033, -1.916], [-1.278, 1.807, -1.916], [1.278, 5.42, -1.916], [-3.832, 5.42, -1.916], [1.278, 1.807, -1.916], [-1.278, 5.42, -1.916], [-1.278, 8.13, -0.639], [3.832, 4.517, -0.639], [1.278, 4.517, -0.639], [1.278, 8.13, -0.639], [1.278, 0.903, -0.639], [-1.278, 4.517, -0.639], [-5.11, 7.227, -0.639], [0.0, 3.613, -0.639], [-2.555, 3.613, -0.639], [-2.555, 7.227, -0.639], [2.555, 3.613, -0.639], [0.0, 7.227, -0.639], [0.0, 9.936, 0.639], [0.0, 2.71, 0.639], [2.555, 6.323, 0.639], [-2.555, 6.323, 0.639], [2.555, 2.71, 0.639], [0.0, 6.323, 0.639], [1.278, 1.807, 0.639], [1.278, 5.42, 0.639], [-1.278, 5.42, 0.639], [-1.278, 9.033, 0.639], [-1.278, 1.807, 0.639], [-3.832, 5.42, 0.639], [1.278, 0.903, 1.916], [1.278, 4.517, 1.916], [-1.278, 4.517, 1.916], [-1.278, 8.13, 1.916], [3.832, 4.517, 1.916], [1.278, 8.13, 1.916], [2.555, 3.613, 1.916], [-2.555, 3.613, 1.916], [0.0, 7.227, 1.916], [-5.11, 7.227, 1.916], [0.0, 3.613, 1.916], [-2.555, 7.227, 1.916], [2.555, 2.71, 3.194], [2.555, 6.323, 3.194], [0.0, 6.323, 3.194], [0.0, 9.936, 3.194], [0.0, 2.71, 3.194], [-2.555, 6.323, 3.194], [-1.278, 1.807, 3.194], [-1.278, 5.42, 3.194], [-3.832, 5.42, 3.194], [1.278, 1.807, 3.194], [1.278, 5.42, 3.194], [-1.278, 9.033, 3.194], [3.836, 4.509, 4.464], [2.559, 3.613, 4.464], [1.282, 4.513, 4.468], [-1.275, 4.514, 4.472], [1.281, 0.896, 4.468], [0.004, -0.002, 4.461], [-1.28, 8.124, 4.473], [1.274, 8.124, 4.47], [-2.552, 3.618, 4.463], [-2.553, 7.221, 4.467], [0.004, 3.617, 4.464], [-0.002, 7.225, 4.464], [-1.267, 1.8, 5.731], [0.001, 2.71, 5.738], [2.556, 2.701, 5.74], [1.277, 1.805, 5.729], [2.569, 6.32, 5.739], [0.004, 9.929, 5.739], [1.292, 5.419, 5.737], [-1.273, 9.037, 5.733], [-3.829, 5.42, 5.732], [0.013, 6.316, 5.746], [-2.548, 6.309, 5.747], [-1.266, 5.421, 5.742], [2.569, 3.612, 6.977], [0.006, 7.22, 6.985], [-2.548, 3.607, 6.991], [0.01, 3.608, 6.998], [-2.542, 7.215, 6.989], [3.845, 4.503, 7.003], [0.009, -0.015, 6.996], [1.289, 0.885, 7.006], [1.29, 4.509, 7.019], [-1.269, 8.119, 7.02], [1.282, 8.117, 7.016], [-1.272, 4.511, 7.038], [1.273, 1.811, 8.278], [0.013, 2.689, 8.298], [-1.27, 9.047, 8.302], [1.274, 9.024, 8.302], [1.294, 5.424, 8.303], [-1.254, 1.798, 8.3], [2.562, 2.686, 8.302], [2.562, 6.306, 8.319], [0.01, 9.899, 8.303], [-1.268, 5.416, 8.337], [-2.556, 6.278, 8.334], [0.009, 6.284, 8.336], [2.575, 3.792, 9.323], [0.004, 7.384, 9.342], [-2.55, 3.761, 9.379], [-2.562, 7.349, 9.409], [0.023, 3.694, 9.446], [3.844, 4.461, 9.493], [1.266, 0.88, 9.491], [0.003, 0.051, 9.498], [-1.282, 8.046, 9.536], [1.304, 4.476, 9.55], [-1.264, 4.414, 9.582], [1.271, 8.076, 9.579], [0.882, 1.43, 11.497], [-0.651, 3.446, 11.614], [0.613, 9.762, 11.562], [1.862, 5.055, 11.677], [-1.818, 7.815, 11.676], [3.357, 3.071, 11.895], [0.511, 7.092, 12.283], [-2.11, 5.404, 12.299], [2.963, 6.335, 13.45], [0.389, 4.557, 13.521], [0.124, 10.459, 13.927], [-2.49, 8.611, 13.984], [0.216, 2.119, 14.194], [2.802, 3.897, 14.183], [1.48, 8.407, 14.18], [-1.033, 6.625, 14.22], [-3.502, 7.366, 15.927], [-0.938, 9.187, 15.922], [2.878, 6.457, 15.928], [0.336, 4.674, 15.96], [-2.08, 5.341, 16.117], [0.481, 7.171, 16.145], [0.149, 2.209, 16.616], [2.716, 4.006, 16.626], [0.077, 10.445, 17.815], [-2.468, 8.632, 17.813], [2.307, 7.287, 18.295], [-0.25, 5.494, 18.331], [-2.657, 6.17, 18.49], [-0.096, 7.992, 18.508], [3.736, 5.269, 18.51], [1.175, 3.474, 18.502]]}, "structure_relaxed_in_r2scan": {"lattice_angstrom": [[5.11, 3.613, 0.0], [-5.11, 7.227, 0.0], [1.468, -0.366, 34.315]], "species": ["Rh", "Rh", "Rh", "Rh", "Ge", "Ge", "Ge", "Ge", "Ge", "Ge", "Ge", "Rh", "Rh", "Ge", "Rh", "Rh", "N", "N", "N", "N", "N", "B", "N", "B", "B", "B", "B", "B", "N", "N", "B", "N", "B", "B", "N", "B", "N", "B", "B", "N", "N", "N", "N", "B", "N", "N", "N", "B", "B", "B", "B", "B", "B", "B", "N", "B", "B", "N", "B", "N", "N", "N", "N", "B", "B", "N", "B", "B", "B", "N", "N", "B", "B", "N", "N", "N", "N", "N", "N", "N", "N", "N", "B", "B", "B", "B", "B", "B", "N", "N", "N", "N", "N", "N", "B", "B", "B", "B", "B", "B", "N", "N", "N", "N", "N", "N", "B", "B", "B", "B", "B", "B", "N", "N", "N", "N", "N", "N", "B", "B", "B", "B", "B", "B", "N", "N", "N", "N", "N", "N", "B", "B", "B", "B", "B", "B", "N", "N", "N", "N", "N", "N", "B", "B", "B", "B", "B", "B", "N", "B", "N", "N", "N", "B", "N", "N", "B", "B", "B", "B", "B", "N", "N", "B", "N", "N", "B", "B", "B", "N", "N", "B", "B", "B", "B", "B", "B", "N", "B", "N", "N", "N", "N", "N", "B", "N", "B", "B", "B", "B", "N", "N", "N", "B", "N", "N", "B", "B", "B", "B", "B", "N", "N", "B", "N", "N", "N", "N", "Ge", "Rh", "Rh", "Rh", "Rh", "Ge", "Ge", "Ge", "Ge", "Ge", "Ge", "Ge", "Rh", "Rh", "Rh", "Rh", "Rh", "Rh", "Rh", "Rh", "Ge", "Ge", "Ge", "Ge", "Ge", "Ge", "Ge", "Ge", "Rh", "Rh", "Rh", "Rh"], "cartesian_positions_angstrom": [[-2.864, 4.666, -14.206], [-0.248, 6.549, -14.162], [1.005, 2.008, -14.15], [3.554, 3.8, -14.128], [-1.383, 2.688, -13.93], [1.14, 4.501, -13.924], [-4.256, 6.803, -13.468], [-1.748, 8.602, -13.378], [-1.861, 5.974, -12.382], [0.697, 7.908, -12.236], [2.951, 4.619, -11.83], [-2.173, 3.518, -11.668], [0.544, 5.376, -11.616], [0.327, 2.886, -11.597], [-0.644, 9.929, -11.648], [-3.266, 7.994, -11.571], [2.577, 6.313, -9.555], [-0.014, 6.27, -9.564], [-2.58, 6.303, -9.568], [-0.012, 9.874, -9.54], [0.011, 2.635, -9.512], [1.274, 5.508, -9.523], [2.559, 2.658, -9.494], [1.31, 1.86, -9.514], [-1.289, 5.575, -9.414], [-1.301, 9.172, -9.381], [-1.278, 1.95, -9.382], [-3.834, 5.584, -9.37], [1.282, 4.507, -8.329], [1.278, 8.117, -8.327], [-0.005, 7.237, -8.352], [-1.281, 4.515, -8.324], [0.012, 3.626, -8.329], [-2.548, 3.627, -8.326], [3.828, 4.506, -8.309], [2.544, 3.615, -8.324], [-1.283, 8.103, -8.315], [-0.003, 0.024, -8.321], [-2.568, 7.232, -8.311], [-3.834, 8.103, -8.301], [0.002, 6.322, -7.033], [-0.001, 2.714, -7.022], [2.554, 6.328, -7.023], [1.278, 5.42, -7.03], [-0.003, 9.934, -7.023], [2.551, 2.709, -7.005], [-2.558, 6.321, -7.01], [1.276, 1.807, -7.017], [-1.276, 5.428, -7.011], [-1.278, 1.817, -7.006], [-1.284, 9.038, -7.002], [-3.835, 5.426, -7.001], [0.002, 3.611, -5.75], [0.001, 7.221, -5.752], [1.276, 4.516, -5.748], [-2.554, 3.611, -5.747], [-0.002, -0.002, -5.746], [-1.276, 4.515, -5.748], [2.551, 3.609, -5.741], [1.277, 8.126, -5.746], [3.831, 4.514, -5.747], [-1.277, 8.124, -5.744], [1.274, 0.9, -5.742], [-2.558, 7.226, -5.74], [1.279, 5.421, -4.472], [-0.002, 2.712, -4.469], [-1.277, 5.419, -4.469], [-3.833, 5.422, -4.466], [1.274, 1.808, -4.467], [-0.0, 6.321, -4.471], [-0.001, 9.936, -4.468], [-1.278, 9.033, -4.467], [-1.276, 1.805, -4.47], [2.558, 6.323, -4.469], [-2.554, 6.322, -4.467], [2.554, 2.707, -4.463], [1.278, 8.13, -3.194], [1.278, 0.903, -3.194], [3.832, 4.517, -3.194], [-1.278, 4.517, -3.194], [-1.278, 8.13, -3.194], [1.278, 4.517, -3.194], [-2.555, 7.227, -3.194], [2.555, 3.613, -3.194], [0.0, 3.613, -3.194], [0.0, 7.227, -3.194], [-5.11, 7.227, -3.194], [-2.555, 3.613, -3.194], [-2.555, 6.323, -1.916], [2.555, 2.71, -1.916], [0.0, 2.71, -1.916], [0.0, 6.323, -1.916], [0.0, 9.936, -1.916], [2.555, 6.323, -1.916], [-1.278, 9.033, -1.916], [-1.278, 1.807, -1.916], [1.278, 5.42, -1.916], [-3.832, 5.42, -1.916], [1.278, 1.807, -1.916], [-1.278, 5.42, -1.916], [-1.278, 8.13, -0.639], [3.832, 4.517, -0.639], [1.278, 4.517, -0.639], [1.278, 8.13, -0.639], [1.278, 0.903, -0.639], [-1.278, 4.517, -0.639], [-5.11, 7.227, -0.639], [0.0, 3.613, -0.639], [-2.555, 3.613, -0.639], [-2.555, 7.227, -0.639], [2.555, 3.613, -0.639], [0.0, 7.227, -0.639], [0.0, 9.936, 0.639], [0.0, 2.71, 0.639], [2.555, 6.323, 0.639], [-2.555, 6.323, 0.639], [2.555, 2.71, 0.639], [0.0, 6.323, 0.639], [1.278, 1.807, 0.639], [1.278, 5.42, 0.639], [-1.278, 5.42, 0.639], [-1.278, 9.033, 0.639], [-1.278, 1.807, 0.639], [-3.832, 5.42, 0.639], [1.278, 0.903, 1.916], [1.278, 4.517, 1.916], [-1.278, 4.517, 1.916], [-1.278, 8.13, 1.916], [3.832, 4.517, 1.916], [1.278, 8.13, 1.916], [2.555, 3.613, 1.916], [-2.555, 3.613, 1.916], [0.0, 7.227, 1.916], [-5.11, 7.227, 1.916], [0.0, 3.613, 1.916], [-2.555, 7.227, 1.916], [2.555, 2.71, 3.194], [2.555, 6.323, 3.194], [0.0, 6.323, 3.194], [0.0, 9.936, 3.194], [0.0, 2.71, 3.194], [-2.555, 6.323, 3.194], [-1.278, 1.807, 3.194], [-1.278, 5.42, 3.194], [-3.832, 5.42, 3.194], [1.278, 1.807, 3.194], [1.278, 5.42, 3.194], [-1.278, 9.033, 3.194], [3.83, 4.517, 4.464], [2.554, 3.615, 4.468], [1.276, 4.518, 4.469], [-1.278, 4.518, 4.472], [1.278, 0.902, 4.465], [-0.002, 0.002, 4.467], [-1.28, 8.129, 4.47], [1.278, 8.129, 4.468], [-2.554, 3.614, 4.469], [-2.556, 7.226, 4.469], [-0.001, 3.613, 4.471], [-0.001, 7.229, 4.468], [-1.274, 1.807, 5.741], [0.002, 2.713, 5.745], [2.556, 2.71, 5.746], [1.277, 1.806, 5.741], [2.558, 6.327, 5.746], [-0.0, 9.933, 5.742], [1.281, 5.423, 5.747], [-1.278, 9.034, 5.747], [-3.835, 5.419, 5.744], [-0.0, 6.324, 5.75], [-2.555, 6.319, 5.75], [-1.277, 5.42, 5.754], [2.56, 3.63, 7.008], [-0.004, 7.237, 7.009], [-2.552, 3.623, 7.013], [0.005, 3.62, 7.02], [-2.558, 7.231, 7.01], [3.836, 4.522, 7.001], [-0.003, -0.0, 7.018], [1.278, 0.901, 7.005], [1.28, 4.527, 7.02], [-1.282, 8.13, 7.028], [1.275, 8.13, 7.019], [-1.275, 4.522, 7.034], [1.273, 1.824, 8.291], [0.012, 2.703, 8.299], [-1.282, 9.065, 8.329], [1.265, 9.039, 8.324], [1.288, 5.44, 8.329], [-1.258, 1.812, 8.32], [2.557, 2.707, 8.316], [2.554, 6.323, 8.314], [-0.0, 9.915, 8.308], [-1.274, 5.424, 8.362], [-2.563, 6.295, 8.332], [0.002, 6.311, 8.336], [2.581, 3.791, 9.401], [-0.003, 7.379, 9.394], [-2.554, 3.749, 9.416], [-2.57, 7.353, 9.416], [0.022, 3.692, 9.469], [3.852, 4.483, 9.488], [1.27, 0.889, 9.475], [-0.004, 0.058, 9.534], [-1.293, 8.058, 9.532], [1.297, 4.496, 9.539], [-1.269, 4.424, 9.574], [1.267, 8.101, 9.586], [0.897, 1.419, 11.499], [-0.654, 3.452, 11.598], [0.625, 9.681, 11.532], [1.851, 5.055, 11.644], [-1.736, 7.796, 11.656], [3.35, 3.073, 11.834], [0.515, 7.06, 12.25], [-2.089, 5.416, 12.328], [2.936, 6.377, 13.384], [0.36, 4.586, 13.478], [0.083, 10.513, 13.857], [-2.546, 8.678, 13.925], [0.176, 2.158, 14.152], [2.771, 3.949, 14.112], [1.434, 8.449, 14.135], [-1.062, 6.693, 14.191], [-3.566, 7.439, 15.863], [-1.005, 9.272, 15.867], [2.832, 6.52, 15.87], [0.294, 4.743, 15.915], [-2.128, 5.407, 16.054], [0.435, 7.246, 16.101], [0.096, 2.286, 16.566], [2.665, 4.076, 16.565], [-0.002, 10.547, 17.732], [-2.542, 8.725, 17.737], [2.218, 7.387, 18.199], [-0.33, 5.606, 18.252], [-2.744, 6.276, 18.4], [-0.178, 8.11, 18.44], [3.67, 5.358, 18.431], [1.114, 3.569, 18.435]]}}], "notes_on_the_results": {"notes": ["the learned potential has this contact's own cell up to 4% from r²SCAN's, so its choice of cells, and the strain energy that the interface energy rests on, are less sure"]}, "run_times": ["structure search with the learned potential PET-MAD (240 atoms): 884 s on 16 vCPUs (Intel Xeon).", "r²SCAN relaxation in our DFT code (240 atoms): 673 s on 16 vCPUs (AMD EPYC).", "r²SCAN single point in our DFT code (240 atoms): 922 s on 16 vCPUs (AMD EPYC)."]}